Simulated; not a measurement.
{"formula": "Cs2GaTiCl6", "space_group": "Immm", "property": "Bader charges", "method": {"name": "r²SCAN+U+rVV10 (U = 1.4 eV on Ti), with Bader's analysis of the density", "program": "our DFT code", "known_error": "In our tests on over 100 crystals, our DFT code's and VASP's mean charges of an element differed by 0.01 e in the median, and by about 0.3 e at most, in perchlorates, where our DFT code's match a calculation with all the electrons."}, "notes": ["A Bader charge is not an oxidation state: in a salt it's usually smaller, and in an alloy it also counts how the atoms share the space.", "Our own script averages the atoms' charges, and gives any maximum of the density on a bond between two like atoms of a non-metal or metalloid to those atoms.", "The remaining notes are on the crystal's structure and ground state.", "In our tests on five chlorides and bromides, the gap in r²SCAN with a U was up to 1.5 eV too narrow.", "r²SCAN+U+rVV10 can choose the wrong magnetic order, or give one to a crystal that really has none.", "A U can give moments to a compound with one d electron that really has none, as it does the metal SrVO₃, and VO₂, whose ions really pair.", "With a U, an order of the d orbitals can distort a crystal far more than it really does."], "values": {"mean_charges_e": {"Cs": 0.89, "Ga": 0.79, "Ti": 1.91, "Cl": -0.75}, "mean_basin_volumes_Å3": {"Cs": 38.0, "Ga": 20.1, "Ti": 9.5, "Cl": 31.2}}, "structure": {"cell": {"a": 7.419, "b": 7.472, "c": 10.568}, "sites": [["Cs", "4i", 0, 0, 0.2509], ["Ga", "2b", 0, 0.5, 0.5], ["Ti", "2d", 0.5, 0, 0.5], ["Cl", "4j", 0.5, 0, 0.2677], ["Cl", "8n", 0.2296, 0.2682, 0]], "relaxed_in": "r²SCAN+U+rVV10 (U = 1.4 eV on Ti)", "starting_structure": "a calculated one from the Alexandria database"}, "ground_state": {"method": "r²SCAN+U+rVV10", "program": "our DFT code", "energy_above_hull_meV_per_atom": 57, "magnetic_order": "antiferromagnetic"}, "notes_on_the_results": {"notes": ["The remaining notes are on the crystal's structure and ground state.", "The crystal's structure is within 0.1 Å of space group Fm-3m.", "The crystal's relaxation began in space group Fm-3m with 10 atoms in the primitive cell, and didn't keep that symmetry.", "The spins lie 7.4 Å or more apart and hardly couple, so they would be paramagnetic at all but the lowest temperatures."]}, "run_times": {"this_property": ["Our DFT code, r²SCAN+U+rVV10 single point with Bader charges (20 atoms, 64 k-points, spin-polarised): 62 s on 16 vCPUs (Intel Xeon)."]}}